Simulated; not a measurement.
{"formula": "RbAgPu2Te4", "space_group": "Cmcm", "property": "relaxed structure and formation energy", "method": {"name": "r²SCAN+rVV10", "program": "dft", "known_error": "On compounds of Pa to Cm in our tests, with or without rVV10, it missed over 50 measured formation enthalpies by 0.07 to 0.08 eV per atom and 147 volumes by 2.2% on average."}, "notes": ["A learned potential took the relaxation's first steps, and DFT finished it. No distortion of lower symmetry was looked for, except any that an order of spins or orbitals brings, so the crystal may be unstable against one.", "The values with spin–orbit coupling rest on a further run, with no atom moved and the spins started along c. All the others leave it out. With Pa to Cm we haven't tested the coupling's effect on the formation energy against measurement, and it can differ much between functionals and between programs.", "The hull is built from a list of measured and predicted phases of these elements, in the same method. Most of those were relaxed by a learned potential and then loosely by DFT, which in a few left the potential's cell as it was.", "In our tests the cohesive energies of 22 transition metals missed by 0.4 eV per atom on average, and a compound carries its elements' errors in proportion.", "In our tests the cohesive energies of Th to Cm missed by up to 1 eV per atom.", "The density takes Pu's mass number as 244.", "A label such as Te1 counts that element's sites, in the structure's order.", "The formation energy is relative to bcc Rb, fcc Ag, distorted δ-Pu (not its usual form, antiferromagnetic in r²SCAN+rVV10, unlike the real metal) and trigonal Te.", "Our list of phases has no other structure of this formula, so none was compared.", "A partly filled 5f shell has several states in r²SCAN, and a calculation can end in one that is up to 0.1 eV per atom above the lowest, with another gap and another ranking of the magnetic orders.", "The moments on plutonium are the spins alone, without the orbital moment, which opposes the spin and is usually as large or larger. The real moments on plutonium, and their order, may be quite different, or they may vanish. With five 5f electrons plutonium's real moment is about 1 μB at most, and with six it is zero, so a larger spin here doesn't mean a larger real moment.", "Plutonium has no stable isotope, so this crystal is radioactive.", "r²SCAN+rVV10 can choose the wrong magnetic order, or give one to a crystal that really has none."], "caution": "Some of these results are doubtful; see the notes after them.", "values": {"formation_energy_eV_per_atom": -1.195, "energy_above_hull_meV_per_atom": 0, "cohesive_energy_eV_per_atom": 3.87, "band_gap_eV": 0.5, "gap_is_direct": false, "least_direct_gap_eV": 0.73, "density_g_per_cm3": 7.23, "volume_Å3_per_atom": 34.22, "magnetic_order": "antiferromagnetic", "kind_of_order_is_decided_in_this_method": true, "net_moment_μB_per_formula_unit": 0.0, "formation_energy_with_spin_orbit_eV_per_atom": -1.163, "band_gap_with_spin_orbit_eV": 0.48, "dimensions_of_bonding": 3, "is_polar": false, "nearest_neighbours_Å": {"Ag–Te": 2.77, "Pu–Te": 3.13, "Rb–Te": 3.52}, "neighbours": {"Rb": "8 Te (2 at 3.52, 4 at 3.64 and 2 at 4.34 Å) and 3 Ag (2 at 4.12 and 1 at 4.29 Å) [1 more Te at 5.04 Å]", "Ag": "4 Te (2 at 2.77 and 2 at 2.79 Å) [AgTe₄ tetrahedron]", "Pu": "6 Te (3 at 3.13, 1 at 3.15 and 2 at 3.20 Å) [PuTe₆ octahedron, angles 80 to 93°]", "Te1": "4 Pu at 3.20 Å and 2 Rb at 4.34 Å", "Te2": "2 Ag at 2.77 Å (110° apart), 2 Pu at 3.13 Å and 2 Rb at 3.52 Å", "Te3": "1 Ag at 2.79 Å, 3 Pu (2 at 3.13 and 1 at 3.15 Å) and 2 Rb at 3.64 Å"}, "shortest_distances_of_other_pairs_Å": {"Ag–Pu": 3.69}, "lowest_mixture_of_other_formulas": [{"formula": "RbPuTe2", "space_group": "R-3m", "share_of_atoms": 0.5, "formation_energy_eV_per_atom": -1.453, "structure_is_by_analogy": true}, {"formula": "PuTe2", "space_group": "P4/nmm", "share_of_atoms": 0.375, "formation_energy_eV_per_atom": -1.239, "structure_is_from": "the Materials Project"}, {"formula": "Ag", "share_of_atoms": 0.125}], "energy_above_that_mixture_meV_per_atom": -4}, "structure": {"cell": {"a": 4.532, "b": 15.471, "c": 15.621}, "sites": [["Rb", "4c", 0, 0.1217, 0.25], ["Ag", "4c", 0, 0.8442, 0.25], ["Pu", "8f", 0, 0.3697, 0.065], ["Te", "4a", 0, 0, 0], ["Te", "4c", 0, 0.4474, 0.25], ["Te", "8f", 0, 0.2634, 0.607]], "relaxed_in": "r²SCAN+rVV10", "before_relaxation": {"source": "a calculated one from the Alexandria database", "space_group": "Cmcm", "cell": {"a": 4.551, "b": 15.328, "c": 15.802}, "sites": [["Rb", "4c", 0, 0.1204, 0.25], ["Ag", "4c", 0, 0.8397, 0.25], ["Pu", "8f", 0, 0.3694, 0.0652], ["Te", "4a", 0, 0, 0], ["Te", "4c", 0, 0.4433, 0.25], ["Te", "8f", 0, 0.2643, 0.6041]]}}, "notes_on_the_results": {"notes": ["Through its 4 Te, Ag shares edges with 4 Pu, and corners with 2 Ag (Ag–Te–Ag 110°) and 2 Pu. Through its 6 Te, Pu shares edges with 2 Ag and 5 Pu, and corners with 1 Ag and 3 Pu (Pu–Te–Pu 135 to 180°). That count leaves out Rb.", "The band gap is indirect, from Γ to a point near k = (0.39, 0.09, 0.5). The least direct gap lies at a point near k = (0.1, 0, 0). Here k is in the reciprocal axes of the conventional cell.", "Spin–orbit coupling changes the gap by at most a third, and on average narrows the direct gaps by under a third of the least one, so the bands are taken not to be inverted by it.", "In r²SCAN+rVV10, a gap as narrow as this crystal's is often half the real one, or less."]}, "run_times": {"relaxation_and_ground_state": ["The learned potential PET-OMat, first guess at the structure, which DFT may not use (16 atoms): 8 s on 4 vCPUs (AMD EPYC).", "r²SCAN+rVV10 single point (16 atoms, 24 k-points, spin-polarised): 4.0 min on 4 vCPUs (Intel Xeon).", "r²SCAN+rVV10 single point, 16 runs (spin-polarised): from 61 s (16 atoms, 80 k-points, light settings) to 7.3 min (32 atoms, 48 k-points, light settings) on 16 vCPUs, summing to 41 min.", "r²SCAN+rVV10 relaxation (16 atoms, 80 k-points, spin-polarised, 6 steps): 12 min on 16 vCPUs (Intel Xeon).", "r²SCAN+rVV10 single point with band energies, 3 runs (16 atoms, spin-polarised): from 73 s (24 k-points, bands at 11 k-points) to 6.3 min (80 k-points, bands at 32 k-points) on 16 vCPUs, summing to 13 min.", "r²SCAN+rVV10+SOC single point with band energies, 2 runs (16 atoms, 24 k-points): 28 min (bands at 11 k-points) and 28 min (with a search for the band edges over many further k-points) on 16 vCPUs.", "Together these used 33 vCPU-hours."]}}